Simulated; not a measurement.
{"formula": "Co3CuAl4", "space_group": "P4/mmm", "property": "electric field gradients and quadrupole couplings", "method": {"name": "r²SCAN", "program": "dft", "known_error": "In our tests on 74 crystals, none a known magnet or with a U, 83 quadrupole couplings lay typically 10% from the measured ones, but small ones can be far off, and in four salts with nearly degenerate d orbitals Fe's Mössbauer splittings were mostly 1.6 to 3 times too large."}, "notes": ["The gradients are for atoms at rest. Vzz is the tensor's principal value of largest size. A coupling is the size of eQVzz/h, for the isotope's tabulated quadrupole moment Q (Stone, IAEA, INDC(NDS)-0833, 2021). A site's number counts its element's sites in the structure's order.", "The gradients are those of the magnetic state, whose order, uneven filling of the orbitals or slight distortion can give a site a gradient or an asymmetry that the structure's symmetry forbids. Where it makes a site's atoms differ, the largest is given. An NQR line leaves out the hyperfine field of that order, which would split it.", "The remaining notes are on the crystal's structure and ground state.", "r²SCAN puts the magnetic metals Cr, Fe and Co too low in energy beside many of their compounds, so one that has been made can seem unstable, most of all where that element is among its competing phases.", "r²SCAN can give a metal moments that are too large, or that the real one lacks, and can choose the wrong order."], "caution": "Some of these results are doubtful; see the notes after them.", "values": {"sites": {"Co1": {"Vzz_1e21_V_per_m2": -0.74, "asymmetry": 0.18, "isotope": "59Co", "quadrupole_coupling_size_MHz": 7.48, "highest_NQR_line_MHz": 1.6}, "Co2": {"Vzz_1e21_V_per_m2": -0.81, "asymmetry": 0.39, "isotope": "59Co", "quadrupole_coupling_size_MHz": 8.26, "highest_NQR_line_MHz": 1.74}, "Cu": {"Vzz_1e21_V_per_m2": -0.88, "asymmetry": 0.05, "Vzz_axis": "along c", "isotope": "63Cu", "quadrupole_coupling_size_MHz": 4.66, "highest_NQR_line_MHz": 2.33}, "Al1": {"Vzz_1e21_V_per_m2": 0.12, "asymmetry": 0.51, "isotope": "27Al", "quadrupole_coupling_size_MHz": 0.43, "highest_NQR_line_MHz": 0.123}, "Al2": {"Vzz_1e21_V_per_m2": 0.23, "asymmetry": 0.25, "isotope": "27Al", "quadrupole_coupling_size_MHz": 0.821, "highest_NQR_line_MHz": 0.243}}}, "structure": {"cell": {"a": 2.841, "c": 11.66}, "sites": [["Co", "1a", 0, 0, 0], ["Co", "2g", 0, 0, 0.2448], ["Cu", "1b", 0, 0, 0.5], ["Al", "2h", 0.5, 0.5, 0.1215], ["Al", "2h", 0.5, 0.5, 0.3637]], "relaxed_in": "r²SCAN", "starting_structure": "a calculated one from the Alexandria database"}, "ground_state": {"method": "r²SCAN", "program": "dft", "energy_above_hull_meV_per_atom": 5, "magnetic_order": "antiferromagnetic"}, "notes_on_the_results": {"notes": ["At Cu, a coarser mesh of k-points changes the gradient by 12%.", "By Löwdin's projections, Cu's d orbitals hold 9.71 electrons, and dxy + dx²−y² − (dxz + dyz)/2 − dz² is 0.00, with z along the axis of Vzz. These counts move charge from anions to cations, so they compare only between sites with like neighbours, and to about 0.03 electron. A positive imbalance makes Vzz more positive, but uneven p orbitals, which aren't counted, often outweigh it.", "At Co1, Co2, Al1 and Al2, a coarser mesh of k-points may change the gradient by up to a quarter, or by 0.04 × 10²¹ V/m² where it is small.", "The remaining notes are on the crystal's structure and ground state.", "In its magnetic order, a distortion strains the crystal by up to 1.0%, which is averaged out in the structure that is given."]}, "run_times": {"this_property": ["r²SCAN single point with electric field gradients, 2 runs (16 atoms, spin-polarised): 64 s (486 k-points) and 1.8 min (960 k-points) on 16 vCPUs (AMD EPYC).", "r²SCAN single point (16 atoms, 576 k-points, spin-polarised): 75 s on 16 vCPUs (AMD EPYC).", "Together these used 66 vCPU-minutes."]}}